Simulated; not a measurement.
{"formula": "Sr2Pd3AuBi4", "space_group": "P-4m2", "property": "Mössbauer parameters", "of": {"nucleus": "197Au"}, "method": {"name": "r²SCAN+rVV10", "program": "dft", "known_error": "Those of linear gold(I) were 11 to 38% too small, and those of square-planar gold(III) up to 1.9 mm/s off, most of all where the measured one is near zero."}, "notes": ["Spin–orbit coupling is left out, which can move the gradients at and beside Au and Bi. In our tests it moved some heavy elements' by next to nothing, and Bi's in Bi₂Se₃ by over half."], "structure": {"cell": {"a": 4.827, "c": 11.018}, "sites": [["Sr", "2g", 0, 0.5, 0.2367], ["Pd", "1a", 0, 0, 0], ["Pd", "2g", 0, 0.5, 0.6247], ["Au", "1b", 0.5, 0.5, 0], ["Bi", "1c", 0.5, 0.5, 0.5], ["Bi", "1d", 0, 0, 0.5], ["Bi", "2g", 0, 0.5, 0.8675]], "relaxed_in": "r²SCAN+rVV10", "starting_structure": "a calculated one from the Alexandria database"}, "values": {"sites": {"Au": {"isomer_shift_mm_per_s": null, "quadrupole_splitting_mm_per_s": -0.14, "Vzz_1e21_V_per_m2": -1.31, "asymmetry": 0, "Vzz_axis": "along c"}}}, "ground_state": {"method": "r²SCAN+rVV10", "program": "dft", "energy_above_hull_meV_per_atom": 41, "magnetic_order": "none"}, "notes_on_the_results": {"notes": ["The parameters are for atoms at rest. Velocities are for the γ ray of 77.3 keV. The splitting has the sign of eQVzz, for the ground level's tabulated quadrupole moment Q of +547 mb (Stone, IAEA, INDC(NDS)-0833, 2021).", "At Au the isomer shift comes out as +2.17 mm/s.", "At Au, a coarser mesh of k-points changes the quadrupole splitting by 0.01 mm/s.", "By Löwdin's projections in the DFT code, Au's d orbitals hold 9.69 electrons, and dxy + dx²−y² − (dxz + dyz)/2 − dz² is +0.01, with z along the axis of Vzz. These counts move charge from anions to cations, so they compare only between sites with like neighbours, and to about 0.03 electron. A positive imbalance makes Vzz more positive, but uneven p orbitals, which aren't counted, often outweigh it.", "The isomer shift is against a source in Pt, from the density at the nucleus by a straight line that is fitted to the measured shifts of 12 sites. It misses those by nearly a fifth of their range, so the shift isn't given as a value."]}, "run_times": {"this_property": ["r²SCAN+rVV10 single point with electric field gradients (10 atoms, 1,568 k-points): 3.3 min on 4 vCPUs (Intel Xeon).", "r²SCAN+rVV10 single point with electric field gradients on a coarser k-mesh as a check (10 atoms, 726 k-points): 65 s on 4 vCPUs (Intel Xeon).", "r²SCAN+rVV10 single point (10 atoms, 384 k-points): 47 s on 4 vCPUs (AMD EPYC).", "Together these used 21 vCPU-minutes."]}}